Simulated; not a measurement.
{"formula": "La2In8Sn", "space_group": "P4/mmm", "property": "relaxed structure and formation energy", "method": {"name": "r²SCAN", "program": "dft", "known_error": "On alloys and other crystals with few anions or none in our tests, it missed measured formation enthalpies by 0.05 eV per atom and volumes by 1.5% on average. Its competing phases and elements may have used any of our builds. Put on one zero, their energies agreed within 0.13 meV per atom in nine of ten, but about one magnetic run in fifty ended in another state."}, "notes": ["The values with spin–orbit coupling rest on a further run, with no atom moved. All the others leave it out.", "The hull is built from a list of measured and predicted phases of these elements, in the same method. Most of those were relaxed by a learned potential and then loosely by DFT, which in a few left the potential's cell as it was.", "The states at the Fermi level are averaged over about 0.1 eV.", "A label such as In1 counts that element's sites, in the structure's order.", "The formation energy is relative to double hcp La, tetragonal In and grey Sn.", "Our list of phases has no other structure of this formula, so none was compared.", "r²SCAN puts grey tin, the reference for Sn, about 0.1 eV per atom too far below white tin, the metal (against the real difference in Mehl et al., arXiv:2010.07168). So a metal's formation energy can be about 0.1 eV too high for each Sn atom, as our fit to measured intermetallics also finds, with a wide scatter. That changes its energy above the hull only where elemental Sn is a competing phase."], "values": {"formation_energy_eV_per_atom": -0.36, "energy_above_hull_meV_per_atom": 83, "cohesive_energy_eV_per_atom": 3.12, "band_gap_eV": 0.0, "states_at_fermi_level_per_eV_per_atom": 0.49, "unenhanced_sommerfeld_coefficient_mJ_per_K2_per_mol_of_atoms": 1.15, "density_g_per_cm3": 7.06, "volume_Å3_per_atom": 28.12, "magnetic_order": "none", "formation_energy_with_spin_orbit_eV_per_atom": -0.363, "band_gap_with_spin_orbit_eV": 0.0, "states_at_fermi_level_with_spin_orbit_per_eV_per_atom": 0.49, "dimensions_of_bonding": 3, "is_polar": false, "nearest_neighbours_Å": {"In–Sn": 3.15, "In–In": 3.32, "La–In": 3.32}, "neighbours": {"La": "12 In (4 at 3.32, 4 at 3.38 and 4 at 3.42 Å) [cuboctahedron]", "In1": "8 In at 3.32 Å and 4 La at 3.38 Å [cuboctahedron]", "In2": "8 In (4 at 3.32 and 4 at 3.48 Å) and 4 La at 3.32 Å [cuboctahedron]", "In3": "2 Sn at 3.15 Å, 6 In (4 at 3.32 and 2 at 3.48 Å) and 2 La at 3.42 Å", "Sn": "8 In at 3.15 Å [distorted cube]"}, "lowest_mixture_of_other_formulas": [{"formula": "LaIn6", "space_group": "P4/nbm", "share_of_atoms": 0.636, "formation_energy_eV_per_atom": -0.353, "structure_is_by_analogy": true}, {"formula": "LaIn2Sn", "space_group": "P4/mmm", "share_of_atoms": 0.364, "formation_energy_eV_per_atom": -0.601, "structure_is_from": "Alexandria"}], "energy_above_that_mixture_meV_per_atom": 83}, "structure": {"cell": {"a": 4.692, "c": 14.05}, "sites": [["La", "2g", 0, 0, 0.3267], ["In", "2e", 0, 0.5, 0.5], ["In", "2h", 0.5, 0.5, 0.3331], ["In", "4i", 0, 0.5, 0.1498], ["Sn", "1a", 0, 0, 0]], "relaxed_in": "r²SCAN", "before_relaxation": {"source": "a calculated one from the Alexandria database", "space_group": "P4/mmm", "cell": {"a": 4.943, "c": 12.866}, "sites": [["La", "2g", 0, 0, 0.3216], ["In", "2e", 0, 0.5, 0.5], ["In", "2h", 0.5, 0.5, 0.325], ["In", "4i", 0, 0.5, 0.1431], ["Sn", "1a", 0, 0, 0]]}}, "notes_on_the_results": {"notes": ["DFT reaches this structure both by itself and after a learned potential has taken the relaxation's first steps. No distortion of lower symmetry was looked for, except any that an order of spins or orbitals brings, so the crystal may be unstable against one.", "No lower state came from starting with parallel or opposed spins."]}, "run_times": {"relaxation_and_ground_state": ["The learned potential PET-MAD, first guess at the structure, which DFT may not use (11 atoms): 11 s on 4 vCPUs (AMD EPYC).", "r²SCAN single point, 7 runs (11 atoms): from 17 s (128 k-points, light settings) to 40 s (288 k-points) on 4 vCPUs (Intel Xeon), summing to 3.6 min.", "r²SCAN single point, 4 runs (22 atoms, 64 k-points, spin-polarised, light settings): 7 to 20 s each on 16 vCPUs, summing to 52 s.", "r²SCAN relaxation (11 atoms, 128 k-points, 7 steps): 12 s on 16 vCPUs (Intel Xeon).", "r²SCAN relaxation, 2 runs (11 atoms): 29 s (64 k-points, 6 steps) and 43 s (50 k-points, 8 steps) on 4 vCPUs (Intel Xeon).", "r²SCAN single point with band energies (11 atoms, 144 k-points, bands at 102 k-points): 8 s on 16 vCPUs (AMD EPYC).", "r²SCAN single point with density of states (11 atoms, 72 k-points, 576-point k-mesh for the density of states): 38 s on 4 vCPUs (Intel Xeon).", "r²SCAN+SOC single point with density of states (11 atoms, 72 k-points, 576-point k-mesh for the density of states): 19 s on 16 vCPUs (AMD EPYC).", "Together these used 47 vCPU-minutes."]}}